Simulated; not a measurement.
{"formula": "BeAlSiO4(OH)", "space_group": "P2_1/c", "property": "the elastic constants, and the bulk, shear and Young's moduli", "method": {"name": "small strains, starting from the crystal as relaxed in PBE+D3", "program": "our DFT code", "run_in": "PBE+D3", "as_run": ["Our DFT code strained the relaxed crystal, in PBE+D3."], "in_general": "The cell is strained slightly along each independent direction, its atoms are relaxed, and the elastic constants are read from the stresses, in the ground state's own method and magnetic order. The moduli are Hill's means for a dense polycrystal at 0 K. They say how a perfect crystal gives at first, and nothing of when it yields or breaks. Our DFT code, VASP or ABINIT gives the forces and stresses, and our own scripts fit the constants to them. Outside our DFT code they also relax the atoms, and they correct VASP's stress for its cutoff."}, "notes": ["Our DFT code strained the relaxed crystal, in PBE+D3."], "values": {"bulk_modulus_in_GPa": 146, "shear_modulus_in_GPa": 93, "Young's_modulus_in_GPa": 230}, "structure": {"cell": {"a": 4.647, "b": 14.356, "c": 4.797, "beta": 100.25}, "sites": [["Be", "4e", 0.044, 0.1991, 0.3268], ["Al", "4e", 0.4578, 0.5556, 0.2483], ["H", "4e", 0.5147, 0.2052, 0.4804], ["Si", "4e", 0.0362, 0.6003, 0.6772], ["O", "4e", 0.0283, 0.7005, 0.8449], ["O", "4e", 0.1509, 0.6231, 0.378], ["O", "4e", 0.2625, 0.5317, 0.882], ["O", "4e", 0.2909, 0.0537, 0.8984], ["O", "4e", 0.3804, 0.1692, 0.3423]], "relaxed_in": "PBE+D3", "starting_structure": "a measured one from the Crystallography Open Database"}, "notes_on_the_results": {"notes": ["Elastic constants in GPa (atoms relaxed under strains of about 1%, x along a and y in the plane of a and b): C₁₁ = 274, C₁₂ = 81.4, C₁₃ = 97.4, C₂₂ = 241, C₂₃ = 75.7, C₃₃ = 304, C₄₄ = 102, C₅₅ = 106, C₆₆ = 76.7, C₁₅ = 14.8, C₂₅ = 16.3, C₃₅ = −9.8, C₄₆ = 13.0.", "A polycrystal, by Hill's mean: bulk modulus 146 GPa, shear modulus 93.0 GPa, Young's modulus 230 GPa, Poisson's ratio 0.24."]}, "run_times": {"this_calculation": ["Our DFT code, PBE+D3 relaxation in a fixed cell for the elastic constants, 9 runs (36 atoms, 72 k-points): from 8 s (2 steps) to 29 s (5 steps) on 16 vCPUs, summing to 2.7 min."]}}